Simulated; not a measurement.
{"formula": "AgAu7Ga2", "space_group": "I4/mmm", "property": "electric field gradients and quadrupole couplings", "method": {"name": "r²SCAN", "program": "dft", "known_error": "These runs use's own PAW data, which differ from the ground state's."}, "notes": ["The gradients are for atoms at rest. Vzz is the tensor's principal value of largest size. A coupling is the size of eQVzz/h, for the isotope's tabulated quadrupole moment Q (Stone, IAEA, INDC(NDS)-0833, 2021). A site's number counts its element's sites in the structure's order.", "Spin–orbit coupling is left out, which can move the gradients at and beside Au. In our tests it moved some heavy elements' by next to nothing, and Bi's in Bi₂Se₃ by over half."], "caution": "Some of these results are doubtful; see the notes after them.", "structure": {"cell": {"a": 4.205, "c": 20.626}, "sites": [["Ag", "2a", 0, 0, 0], ["Au", "2b", 0, 0, 0.5], ["Au", "4d", 0, 0.5, 0.25], ["Au", "8g", 0, 0.5, 0.0981], ["Ga", "4e", 0, 0, 0.3264]], "relaxed_in": "r²SCAN", "starting_structure": "a calculated one from the Alexandria database"}, "values": {"sites": {"Ag": {"Vzz_1e21_V_per_m2": 0.74, "asymmetry": 0.0}, "Au1": {"Vzz_1e21_V_per_m2": -1.94, "asymmetry": 0.0, "Vzz_axis": "along c", "isotope": "197Au", "quadrupole_coupling_size_MHz": 25.7, "highest_NQR_line_MHz": 12.8}, "Au2": {"Vzz_1e21_V_per_m2": 2.7, "asymmetry": 0.0, "Vzz_axis": "along c", "isotope": "197Au", "quadrupole_coupling_size_MHz": 35.6, "highest_NQR_line_MHz": 17.8}, "Au3": {"Vzz_1e21_V_per_m2": -4.86, "asymmetry": 0.52, "Vzz_axis": "at right angles to c", "isotope": "197Au", "quadrupole_coupling_size_MHz": 64.3, "highest_NQR_line_MHz": 33.6}, "Ga": {"Vzz_1e21_V_per_m2": null}}}, "ground_state": {"method": "r²SCAN", "program": "dft", "energy_above_hull_meV_per_atom": 27, "magnetic_order": "none"}, "notes_on_the_results": {"notes": ["In 10²¹ V/m², Vzz comes out as +0.14 (asymmetry 0.00) at Ga. That isn't given as a value, since it changes much with the k-points.", "At Au2, a coarser mesh of k-points changes the gradient by 13%.", "At Au3, a coarser mesh of k-points changes the gradient by 11%.", "By Löwdin's projections in the DFT code, Au1's d orbitals hold 9.77 electrons, and dxy + dx²−y² − (dxz + dyz)/2 − dz² is +0.02, with z along the axis of Vzz; Au2's d orbitals hold 9.65 electrons, and dxy + dx²−y² − (dxz + dyz)/2 − dz² is 0.00, with z along the axis of Vzz; Au3's d orbitals hold 9.72 electrons, and dxy + dx²−y² − (dxz + dyz)/2 − dz² is +0.07, with z along the axis of Vzz. These counts move charge from anions to cations, so they compare only between sites with like neighbours, and to about 0.03 electron. A positive imbalance makes Vzz more positive, but uneven p orbitals, which aren't counted, often outweigh it.", "The gradient at Au1, Au2 and Au3 is less sure than the known error says. Those of linear gold(I) were 11 to 38% too small, and those of square-planar gold(III) up to 1.9 mm/s off, most of all where the measured one is near zero.", "At Ag, a coarser mesh of k-points may change the gradient by up to a quarter, or by 0.04 × 10²¹ V/m² where it is small."]}, "run_times": {"this_property": ["r²SCAN single point with electric field gradients (10 atoms, 2,304 k-points): 2.4 min on 4 vCPUs (Intel Xeon).", "r²SCAN single point with electric field gradients on a coarser k-mesh as a check (10 atoms, 1,125 k-points): 64 s on 4 vCPUs (Intel Xeon).", "r²SCAN single point (10 atoms, 576 k-points): 22 s on 4 vCPUs (AMD EPYC).", "Together these used 15 vCPU-minutes."]}}